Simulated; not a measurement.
{"formula": "ScSeI", "space_group": "Pmmn", "property": "effective masses", "method": {"name": "r²SCAN+rVV10 without spin–orbit coupling or phonons, as the bare bands' conductivity masses, averaged over each edge's carriers at 300 K", "program": "The DFT code and BoltzTraP2 26.3.1", "known_error": "In our tests against HSE06 with spin–orbit coupling, r²SCAN's mean masses were 8% off for the electrons of 12 semiconductors and 13% off for the holes of nine, which were mostly too light."}, "notes": ["The layers lie in the ab plane.", "A carrier's mass is the harmonic mean over directions.", "The distance to the next band is the least at one k-point, among the states within 0.1 eV of the edge.", "Spin–orbit coupling on its heavy atoms can change the masses markedly.", "Coordinates of k are in the reciprocal axes of the conventional cell.", "The remaining notes are on the crystal's structure and ground state.", "The gap in r²SCAN+rVV10 is typically 20 to 30% too narrow, by our tests.", "With spin–orbit coupling a gap in r²SCAN+rVV10 is usually too narrow, so it needn't be nearer the real one than the gap without."], "structure": {"origin_choice": 2, "cell": {"a": 3.962, "b": 5.349, "c": 8.718}, "sites": [["Sc", "2a", 0.25, 0.25, 0.1176], ["Se", "2b", 0.25, 0.75, 0.0927], ["I", "2b", 0.25, 0.75, 0.6427]], "relaxed_in": "r²SCAN+rVV10", "starting_structure": "a calculated one, made by putting other elements into a structure from the Materials Project or the Crystallography Open Database and relaxing it with the learned potential PET-OMat"}, "values": {"electron_mass_mₑ": 1.6, "electron_masses_by_direction_mₑ": {"along a": 1.2, "along b": 1.3, "along c": 4.0}, "electron_mass_within_layers_mₑ": 1.3, "electron_density_of_states_mass_mₑ": 3.2, "effective_density_of_conduction_states_at_300_K_per_cm3": 1.5e+20, "conduction_bottom_at": "zone-boundary point k = (0.5, 0, 0)", "distance_to_the_next_conduction_band_eV": 0.0, "hole_mass_mₑ": 0.47, "hole_masses_by_direction_mₑ": {"along a": 0.24, "along b": 0.66, "along c": 1.6}, "hole_mass_within_layers_mₑ": 0.35, "hole_density_of_states_mass_mₑ": 0.59, "effective_density_of_valence_states_at_300_K_per_cm3": 1.1e+19, "valence_top_at": "Γ", "distance_to_the_next_valence_band_eV": 0.11}, "ground_state": {"method": "r²SCAN+rVV10", "program": "dft", "energy_above_hull_meV_per_atom": 0, "magnetic_order": "none"}, "notes_on_the_results": {"notes": ["Two bands meet at the conduction bottom, to within 5 meV."]}, "run_times": {"this_property": ["r²SCAN+rVV10 single point with band energies (6 atoms, 48 k-points, bands at 64 k-points): 16 s on 4 vCPUs (Intel Xeon).", "r²SCAN+rVV10 single point with band energies, 5 runs (6 atoms, 48 k-points): from 5 s (bands at 279 k-points) to 12 s (bands at 320 k-points) on 16 vCPUs, summing to 42 s.", "BoltzTraP2, band interpolation and Boltzmann transport (6 atoms, 5 bands, 725 irreducible k-points): 34 s on 4 vCPUs (AMD EPYC).", "Together these used 15 vCPU-minutes."]}}